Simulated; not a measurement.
{"formula": "CeOSe", "space_group": "P4/nmm", "property": "orbital make-up of the electronic states", "method": {"name": "r²SCAN, with Löwdin's projections of the states", "program": "our DFT code", "known_error": "In our tests on 61 crystals, our DFT code and VASP agreed within 0.05 eV on a centre and 1 point on a share nine times in ten, but another choice of orbitals often changes a share by 10 to 60% of itself, and typically moves a centre by 0.1 eV, or by 0.3 for an early metal's d and 0.7 for a metal's p."}, "notes": ["Our DFT code projects the states on free atoms' orbitals, made orthogonal by Löwdin's method, and our own script averages over energy, so counts and shares are approximate.", "A shell's centre is the mean energy of the middle 80% of its filled states, over all its element's atoms, and its marks are the means around their 10% and 90% points. Its count includes its share of the bonds, so a formally empty shell has one too.", "What a shell has below the lowest energy that is counted, as in the 2s bands of N, O and F, is left out, so its count can be short.", "Energies are from the valence-band top, and states are counted down to −12 eV. A shell may have gaps between its marks, so its centre is a mean and needn't be a level. Weight in a distant band can pull a mark far out, and the centre too.", "The shares of the highest filled and the lowest empty state are means over any states that are degenerate with them. Those within 0.3 eV can differ, since a flatter band nearby can outweigh that state.", "The rest of the states lies in shells that aren't named, such as most elements' outer s, or in no orbital, as between the atoms. Most metals' empty p shells aren't projected on, so their neighbours' counts and shares take in part of that weight.", "The d shell of Ce is wide enough to take in part of the neighbours' states, so its weight in the filled states can be too high.", "These states are calculated without spin–orbit coupling, which would split Ce 4f and Se 4p."], "caution": "The crystal's structure or ground state is in some doubt; see the notes after the results.", "structure": {"origin_choice": 2, "cell": {"a": 3.941, "c": 7.012}, "sites": [["Ce", "2c", 0.25, 0.25, 0.1801], ["O", "2a", 0.75, 0.25, 0], ["Se", "2c", 0.25, 0.25, 0.6334]], "relaxed_in": "r²SCAN", "starting_structure": "a calculated one from the Alexandria database"}, "values": {"filled_shells": {"Ce 5d": {"electrons_per_atom": 1.5, "centre_eV": -3.87, "lower_mark_eV": -5.2, "upper_mark_eV": -1.2}, "Ce 4f": {"electrons_per_atom": 1.0, "centre_eV": -1.96, "lower_mark_eV": -4.4, "upper_mark_eV": -0.7}, "O 2p": {"electrons_per_atom": 4.6, "centre_eV": -4.3, "lower_mark_eV": -5.2, "upper_mark_eV": -2.8}, "Se 4p": {"electrons_per_atom": 4.4, "centre_eV": -2.11, "lower_mark_eV": -4.1, "upper_mark_eV": -0.9}}, "shares_within_0.3_eV_of_the_valence_band_top_percent": {"Se 4p": 55, "Ce 4f": 32, "O 2p": 8, "Ce 5d": 3, "the rest": 3}, "shares_within_0.3_eV_of_the_conduction_band_bottom_percent": {"Ce 4f": 97, "Ce 5d": 1, "Se 4p": 1}, "shares_of_the_highest_filled_state_percent": {"Se 4p": 58, "Ce 4f": 29, "O 2p": 11, "Ce 5d": 1, "the rest": 2}, "shares_of_the_lowest_empty_state_percent": {"Ce 4f": 93, "Ce 5d": 7, "the rest": 1}}, "ground_state": {"method": "r²SCAN", "program": "our DFT code", "energy_above_hull_meV_per_atom": 0, "magnetic_order": "none"}, "notes_on_the_results": {"notes": ["The remaining notes are on the crystal's structure and ground state.", "In r²SCAN, a gap as narrow as this crystal's is often half the real one, or less."]}, "run_times": {"this_property": ["Our DFT code, r²SCAN single point with density of states (6 atoms, 256 k-points, 1,568-point k-mesh for the density of states): 40 s on 4 vCPUs (Intel Xeon)."]}}